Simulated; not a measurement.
{"formula": "Cs2CdSnTe4", "space_group": "I-42m", "property": "band gap", "method": {"name": "HSE06, without phonons or spin–orbit coupling, but for the values that name the coupling", "program": "dft", "known_error": "In our tests on 150 semiconductors to which it gave 1 to 4 eV, HSE06 missed the measured gap by 0.3 eV on average, and was up to about 1 eV too narrow in ionic ones."}, "notes": ["The change that spin–orbit coupling makes to the gap is from HSE06 made self-consistent with it.", "In our tests on 16 gaps under 4 eV, HSE06 with the coupling was 0.2 eV narrower than measured on average, and it can be 1 eV narrower in an ionic crystal.", "Coordinates of k are in the reciprocal axes of the conventional cell."], "structure": {"cell": {"a": 9.097, "c": 7.504}, "sites": [["Cs", "4c", 0, 0.5, 0], ["Cd", "2a", 0, 0, 0], ["Sn", "2b", 0, 0, 0.5], ["Te", "8i", 0.165, 0.165, 0.2607]], "relaxed_in": "r²SCAN+rVV10", "starting_structure": "a calculated one, made by putting other elements into a structure from the Materials Project or the Crystallography Open Database and relaxing it with the learned potential PET-OMat"}, "values": {"band_gap_eV": 1.6, "gap_type": "indirect", "valence_top_at": "Γ", "conduction_bottom_at": "zone-boundary point k = (1, 0, 0)", "least_direct_gap_eV": 2.1, "least_direct_gap_at": "zone-boundary point k = (1, 0, 0)", "band_gap_with_spin_orbit_eV": 1.32, "least_direct_gap_with_spin_orbit_eV": 2.03}, "ground_state": {"method": "r²SCAN+rVV10", "program": "dft", "energy_above_hull_meV_per_atom": 0, "band_gap_eV": 1.16, "band_gap_with_spin_orbit_eV": 0.91, "magnetic_order": "none"}, "run_times": {"this_property": ["HSE06 single point with band energies, 2 runs (8 atoms): 32 s (3×3×3 k-mesh, bands at 1 k-point) and 39 s (45 k-points, bands at 2 k-points) on 16 vCPUs.", "HSE06+SOC single point with band energies (8 atoms, 3×3×3 k-mesh, bands at 1 k-point): 2.0 min on 32 vCPUs (AMD EPYC).", "Together these used 82 vCPU-minutes."]}}